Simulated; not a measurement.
{"title": "First ligand exchange, on hydroxylated α-Al₂O₃(0001), with 15.3 bridging OH per nm²: CoCp(CO)₂ binds at O–H and loses Cp as CpH", "sort": "first ligand exchange", "process": "Steps of this sort occur in a precursor's half-cycle of atomic layer deposition. These molecules and this surface are one of many combinations that were calculated for comparison, and need not be a working process.", "equation": "O–H* + CoCp(CO)₂ → O–Co(CO)₂* + CpH", "notation": "A star marks what is bound to the surface. Cp is cyclopentadienyl and CO is carbonyl.", "surface": "hydroxylated α-Al₂O₃(0001), with 15.3 bridging OH per nm²", "molecules": ["CoCp(CO)₂, dicarbonyl(cyclopentadienyl)cobalt", "CpH, cyclopentadiene"], "series": [{"series": "on several surfaces: CoCp(CO)₂ binds at X–H and loses Cp as CpH", "what_changes": "the surface", "here": "hydroxylated α-Al₂O₃(0001), with 15.3 bridging OH per nm²"}, {"series": "on hydroxylated α-Al₂O₃(0001), with 15.3 bridging OH per nm²: a precursor of Co binds at O–H and loses Cp as CpH", "what_changes": "the rest of the precursor", "here": "CoCp(CO)₂"}], "method": {"slab": "The slab was cut from the bulk crystal, with 4 Al–O₃–Al layers, of which the lowest is held. Each outer Al was replaced by three H. Its back is bare and relaxed. The cell has r²SCAN+rVV10's own lattice constants. For this record DFT relaxed all but the 35 held atoms of the slab's 154 (Al₄₉H₂₁O₈₄), in a periodic cell of 12.58 by 12.58 Å at 120° (1.37 nm²) that is 25 Å high.", "dft": "Plane-wave PAW DFT in our DFT code, with a cutoff of 540 eV (around which the plane waves fade out), the Γ point alone, Gaussian smearing of 0.01 eV and a dipole correction. Each gas is one molecule in a box, at the same cutoff. Structures were converged on r²SCAN+rVV10's own forces, to 0.03 eV/Å unless a doubt says otherwise, by our optimiser, in which a learned potential only chooses the next point. Each energy is then a single point with a search for lower electronic states, magnetic ones included. The values in HSE06-D3(BJ), rev-vdW-DF2, RPBE and ωB97M-V are such single points on r²SCAN+rVV10's structures, and not those methods' own minima or saddles. RPBE has no dispersion term, so can put a state that dispersion binds, as it does a large adsorbed molecule, far too high.", "search": "Paths were searched with the potential PET-MAD (PET-MAD-S 1.6, learned from r²SCAN without spin), with D3(BJ) added. From 28 choices of reacting atoms it relaxed 223 poses with the bonds half made, tried to climb from 32 of them to saddles, and drove the bonds from 20 other starts, and found 47 paths, repeats included. The choices were of these sorts: at an OH bonded to two Al, with that group's own hydrogen; at an OH bonded to two Al, with the proton of a neighbour, an OH bonded to two Al; at an OH bonded to two Al, with that group's own hydrogen, from a start that also touches an OH bonded to two Al. A second learned potential made 182 further searches for saddles and relaxed 200 poses of the adsorbed gas. 8 of the lowest paths were then tried in DFT. The record gives one that runs downhill from the gas if there is one, and otherwise the lowest, preferring those without side reactions. Each saddle has a negative curvature in DFT, and was followed down on both sides. A lower path, or another reaction altogether, may exist. Any barrier between the gas and the path's start wasn't searched for in DFT.", "zero_point_terms": "They are harmonic, from the vibrations of 20 atoms at and around the reacting bonds, with all the others held. Each is for r²SCAN+rVV10's own states, and needn't suit a method whose value is between others. None is given for a value whose free molecule isn't wholly among those atoms.", "warnings": "The optimiser's points go through the program's interface for dynamics, which can warn of a trajectory's energy whenever the search jumps to an unrelated structure. A real change of electronic state at a given structure shows against its single point, and is then listed as a doubt."}, "known_errors": ["This sort of step missed our check against measurements. Against 4 measured apparent activation energies, of silanes with silica's OH and of water with Al–CH₃, with zero-point terms added, r²SCAN+rVV10 was off by 0.27 eV on average (31% of their mean size), and too low in 2. On the same structures the error was 0.26 eV (30%) in HSE06-D3(BJ), 0.28 eV (33%) in rev-vdW-DF2, 0.48 eV (56%) in RPBE. Of 5 differences over 0.3 eV between those cases, r²SCAN+rVV10 had the right sign in 3, and was off by 0.45 eV (55%) on average. One reference was measured in supercritical CO₂, and one is our slope through two measured rates. No barrier of a metal precursor, or on a nitride, was checked. As a rough test of energies, one molecule's ligand exchanges in r²SCAN+rVV10 released this share of a whole cycle's measured heat, which includes the film's condensation: 72% for Al₂O₃.", "In 97 random steps of this kind, searched with one potential, a second search with twice the tries found a path more than 0.1 eV lower, or one with no barrier, in 16, where barriers averaged 0.9 eV. Three slower ones hadn't ended, and neither search can find a mechanism that wasn't among its routes.", "On our structures, mostly of non-metals, VASP's single points repeated 133 of r²SCAN+rVV10's barriers to 0.008 eV on average (1% of their mean size), and 159 reaction energies to 0.012 eV (1%). A finer k-mesh moved such values by under 0.01 eV on average (under 1%), and by 0.17 eV at most.", "Energies are electronic ones, extrapolated to no smearing, with no zero-point, thermal or entropy terms and no spin–orbit coupling. They hold for this slab and coverage, and the slab's size wasn't varied for this case."], "doubts": ["Some of these results are doubtful; see the notes after them."], "reacting_bonds": {"site_and_mechanism": "at an OH bonded to two Al, with the proton of a neighbour, an OH bonded to two Al", "bonds_to_form": ["H135–C157", "Co155–O128"], "bonds_to_break": ["O114–H135"], "bonds_free_to_break_or_stay": ["Co155–C156", "Co155–C157", "Co155–C158", "Co155–C159", "Co155–C160"]}, "outcome": "One saddle was found on the path.", "values": [{"quantity": "barrier", "definition": "The energy of the saddle less that of the adsorbed complex. The path itself starts 0.09 eV above the latter, and no barrier between those two was calculated.", "eV": {"r²SCAN+rVV10": 2.66, "HSE06-D3(BJ)": 2.9, "rev-vdW-DF2": 2.52, "RPBE": 2.96, "ωB97M-V": 3.0}, "agreement": "The slab's 4 methods with dispersion span 0.48 eV, or 18% of r²SCAN+rVV10's value.", "zero_point_term_to_add_eV": {"r²SCAN+rVV10": -0.15}}, {"quantity": "saddle's energy from the gas", "definition": "The energy of the saddle less that of the reactants apart. It's negative where the saddle lies below the gas's level.", "eV": {"r²SCAN+rVV10": 1.84, "HSE06-D3(BJ)": 2.03, "rev-vdW-DF2": 1.82, "RPBE": 3.2, "ωB97M-V": 2.16}, "agreement": "The slab's 4 methods with dispersion agree on the sign, and span 0.34 eV, or 18% of r²SCAN+rVV10's value. RPBE, without dispersion, has the same sign as r²SCAN+rVV10."}, {"quantity": "reverse barrier", "definition": "The energy of the saddle less that of the path's end.", "eV": {"r²SCAN+rVV10": 0.16, "HSE06-D3(BJ)": 0.18, "rev-vdW-DF2": 0.12, "RPBE": 0.02, "ωB97M-V": 0.35}, "agreement": "The slab's 4 methods with dispersion span 0.23 eV, or 144% of r²SCAN+rVV10's value.", "zero_point_term_to_add_eV": {"r²SCAN+rVV10": -0.12}}, {"quantity": "largest rise", "definition": "Each method's own largest rise from one state to a later one, between the reactants and the products, among the states that it calculated. In r²SCAN+rVV10 it's from the adsorbed complex to the saddle.", "eV": {"r²SCAN+rVV10": 2.66, "HSE06-D3(BJ)": 2.9, "rev-vdW-DF2": 2.52, "RPBE": 3.2, "ωB97M-V": 3.0}, "agreement": "The slab's 4 methods with dispersion span 0.48 eV, or 18% of r²SCAN+rVV10's value.", "zero_point_term_to_add_eV": {"r²SCAN+rVV10": -0.15}}, {"quantity": "adsorption energy", "definition": "The energy of the adsorbed complex less that of the reactants apart. It's negative where the gas binds, before it reacts. Only places near the reacting sites were searched.", "eV": {"r²SCAN+rVV10": -0.82, "HSE06-D3(BJ)": -0.87, "rev-vdW-DF2": -0.7, "RPBE": 0.24, "ωB97M-V": -0.84}, "agreement": "The slab's 4 methods with dispersion agree on the sign, and span 0.17 eV, or 21% of r²SCAN+rVV10's value. RPBE, without dispersion, has the opposite sign to r²SCAN+rVV10."}, {"quantity": "reaction energy", "definition": "The energy of the products apart less that of the reactants apart. It's negative where the step releases energy. The surface after was relaxed from this path's end, and may not be in its lowest form.", "eV": {"r²SCAN+rVV10": 0.75, "HSE06-D3(BJ)": 0.59, "rev-vdW-DF2": 0.73, "RPBE": 1.15, "ωB97M-V": 0.72}, "agreement": "The slab's 4 methods with dispersion agree on the sign, and span 0.16 eV, or 21% of r²SCAN+rVV10's value. RPBE, without dispersion, has the same sign as r²SCAN+rVV10."}, {"quantity": "reaction energy before anything leaves", "definition": "The energy of the path's end less that of the reactants apart.", "eV": {"r²SCAN+rVV10": 1.68, "HSE06-D3(BJ)": 1.85, "rev-vdW-DF2": 1.7, "RPBE": 3.18, "ωB97M-V": 1.81}, "agreement": "The slab's 4 methods with dispersion agree on the sign, and span 0.17 eV, or 10% of r²SCAN+rVV10's value. RPBE, without dispersion, has the same sign as r²SCAN+rVV10."}, {"quantity": "desorption energy of what leaves", "definition": "The energy of the products apart less that of the path's end. It includes the surface's relaxation afterwards, and no barrier to it was searched for.", "eV": {"r²SCAN+rVV10": -0.93, "HSE06-D3(BJ)": -1.26, "rev-vdW-DF2": -0.98, "RPBE": -2.03, "ωB97M-V": -1.09}, "agreement": "The slab's 4 methods with dispersion agree on the sign, and span 0.33 eV, or 35% of r²SCAN+rVV10's value. RPBE, without dispersion, has the same sign as r²SCAN+rVV10.", "zero_point_term_to_add_eV": {"r²SCAN+rVV10": -0.07}}], "rate_constants": {"about": "log₁₀ of rates in s⁻¹ over one saddle at one site, by harmonic transition-state theory. Each takes its method's energies, and r²SCAN+rVV10's quantum vibrations of the atoms that the zero-point terms cover, with those under 50 cm⁻¹ raised to that. The spread is that of the methods with dispersion. It isn't the whole error, since tunnelling, other paths, anharmonic motion and the other atoms' entropy are left out. None is given where a barrier is too low for the theory, or from a molecule that the method binds by under 3kT. They haven't been checked against measurements, and aren't rates of growth or etching.", "tables": [{"of": "From the adsorbed complex over the saddle. The molecule can desorb instead, so this doesn't rank gases by how readily they react.", "rates": [{"celsius": 100, "log10_per_second": {"r²SCAN+rVV10": -21.4, "HSE06-D3(BJ)": -24.6, "rev-vdW-DF2": -19.5, "RPBE": null, "ωB97M-V": -26.0}, "spread_in_decades": 6.5}, {"celsius": 200, "log10_per_second": {"r²SCAN+rVV10": -14.2, "HSE06-D3(BJ)": -16.7, "rev-vdW-DF2": -12.7, "RPBE": null, "ωB97M-V": -17.8}, "spread_in_decades": 5.1}, {"celsius": 300, "log10_per_second": {"r²SCAN+rVV10": -9.5, "HSE06-D3(BJ)": -11.6, "rev-vdW-DF2": -8.2, "RPBE": null, "ωB97M-V": -12.5}, "spread_in_decades": 4.3}, {"celsius": 400, "log10_per_second": {"r²SCAN+rVV10": -6.2, "HSE06-D3(BJ)": -8.0, "rev-vdW-DF2": -5.1, "RPBE": null, "ωB97M-V": -8.8}, "spread_in_decades": 3.7}]}]}, "notes": ["Where two minima follow each other on the path, the saddle between them wasn't located. They can differ in conformation or in bonding.", "A separate search over sites and conformers found no product of this equation alone that lies more than 0.05 eV below this path's."], "states": {"about": "All of these are r²SCAN+rVV10's, unless a key names another method. An atom's number is its place in the cell, and a bonded neighbour is any atom within about 1.3 times the sum of the covalent radii, which at a saddle can be a mere contact. Energies count from the surface before the step, with any arriving gas far away. An imaginary wavenumber is from DFT's curvature along a direction that the optimiser's model gave, so its size is a lower limit. Stiff vibrations are the harmonic ones above 1300 cm⁻¹, of the atoms around the reacting bonds alone. A slab's gap and edges are those of the whole thin slab at its k-points, surface states and underside included, so they aren't the material's own. Where a molecule has no bound empty level, its LUMO is a state of its box. The dipole is the whole cell's, and is positive where its positive end is on top.", "in_order": [{"state": "the surface before the step", "is": "a minimum", "lengths_Å": {"O114–H135": 0.96}, "stiff_vibrations_per_cm": [3614, 3837, 3895], "bonded_neighbours_Å": {"O114": "H135 0.96, Al110 1.83, Al100 1.94", "O128": "H151 0.97, Al109 1.82, Al100 1.93", "H135": "O114 0.96"}, "bader_charges_e": {"O114": -1.43, "O128": -1.5, "H135": 0.57}, "gap_eV": {"r²SCAN+rVV10": 5.0, "HSE06-D3(BJ)": 5.69}, "band_edges_from_the_vacuum_eV": {"r²SCAN+rVV10": {"highest_filled": -5.57, "lowest_empty": -0.57}, "HSE06-D3(BJ)": {"highest_filled": -6.32, "lowest_empty": -0.63}}, "dipole_e_Å": 0.84}, {"state": "the arriving gas", "is": "a molecule of CoC₇H₅O₂", "lengths_Å": {"Co155–C156": 2.09, "Co155–C157": 2.05, "Co155–C158": 2.09, "Co155–C159": 2.09, "Co155–C160": 2.06}, "bonded_neighbours_Å": {"Co155": "C166 1.71, C168 1.71, C157 2.05, C160 2.06, C159 2.09, C156 2.09, C158 2.09", "C156": "H161 1.08, C160 1.42, C157 1.42, Co155 2.09", "C157": "H162 1.08, C156 1.42, C158 1.44, Co155 2.05", "C158": "H163 1.08, C159 1.40, C157 1.44, Co155 2.09", "C159": "H164 1.08, C158 1.40, C160 1.44, Co155 2.09", "C160": "H165 1.08, C156 1.42, C159 1.44, Co155 2.06"}, "bader_charges_e": {"Co155": 0.68, "C156": -0.09, "C157": -0.12, "C158": -0.1, "C159": -0.1, "C160": -0.12}, "homo_lumo_gap_eV": {"r²SCAN+rVV10": 3.02, "HSE06-D3(BJ)": 4.43}}, {"state": "the adsorbed complex", "is": "a minimum off the path, the lowest that was found with the gas whole, which may lie at another site", "energy_eV": -0.82, "lengths_Å": {"Co155–C156": 2.1, "Co155–C157": 2.1, "Co155–C158": 2.06, "Co155–C159": 2.09, "Co155–C160": 2.06, "Co155–H143": 2.6, "H162–O130": 2.25}, "bonded_neighbours_Å": {"O130": "H153 0.97, Al111 1.82, Al102 1.94", "H143": "O123 0.96", "Co155": "C166 1.71, C168 1.71, C158 2.06, C160 2.06, C159 2.09, C156 2.10, C157 2.10", "C156": "H161 1.08, C157 1.41, C160 1.44, Co155 2.10", "C157": "H162 1.08, C156 1.41, C158 1.44, Co155 2.10", "C158": "H163 1.08, C159 1.42, C157 1.44, Co155 2.06", "C159": "H164 1.08, C160 1.42, C158 1.42, Co155 2.09", "C160": "H165 1.08, C159 1.42, C156 1.44, Co155 2.06", "H162": "C157 1.08"}, "bader_charges_e": {"O130": -1.5, "H143": 0.56, "Co155": 0.67, "C156": -0.12, "C157": -0.13, "C158": -0.13, "C159": -0.09, "C160": -0.12, "H162": 0.14, "sum over the atoms from the gas": 0.01}, "gap_eV": {"r²SCAN+rVV10": 3.01, "HSE06-D3(BJ)": 4.37}, "dipole_e_Å": 0.99}, {"state": "the path's start", "is": "a minimum", "energy_eV": -0.73, "lengths_Å": {"H135–C157": 3.62, "Co155–O128": 4.43, "O114–H135": 0.96, "Co155–C156": 2.1, "Co155–C157": 2.09, "Co155–C158": 2.05, "Co155–C159": 2.09, "Co155–C160": 2.06}}, {"state": "intermediate 1", "is": "a minimum", "energy_eV": -0.78, "lengths_Å": {"H135–C157": 2.68, "Co155–O128": 3.81, "O114–H135": 0.97, "Co155–C156": 2.06, "Co155–C157": 2.09, "Co155–C158": 2.1, "Co155–C159": 2.05, "Co155–C160": 2.09}}, {"state": "the saddle", "is": "a saddle", "energy_eV": 1.84, "lengths_Å": {"H135–C157": 1.23, "Co155–O128": 2.36, "O114–H135": 1.43, "Co155–C156": 2.15, "Co155–C157": 2.46, "Co155–C158": 2.12, "Co155–C159": 2.03, "Co155–C160": 2.05}, "angles_deg": {"O114–H135–C157": 166, "Co155–C157–H135": 90, "C156–Co155–O128": 91, "C157–Co155–O128": 82, "C158–Co155–O128": 107, "C159–Co155–O128": 145, "C160–Co155–O128": 129}, "imaginary_wavenumber_per_cm": 437, "bonded_neighbours_Å": {"O114": "Al110 1.80, Al100 1.87", "O128": "H151 0.98, Al109 1.86, Al100 2.01", "H135": "C157 1.23", "Co155": "C166 1.75, C168 1.77, C159 2.03, C160 2.05, C158 2.12, C156 2.15", "C156": "H161 1.08, C160 1.41, C157 1.48, Co155 2.15", "C157": "H162 1.10, H135 1.23, C156 1.48, C158 1.48", "C158": "H163 1.08, C159 1.42, C157 1.48, Co155 2.12", "C159": "H164 1.08, C158 1.42, C160 1.42, Co155 2.03", "C160": "H165 1.08, C156 1.41, C159 1.42, Co155 2.05"}, "bader_charges_e": {"O114": -1.53, "O128": -1.44, "H135": 0.35, "Co155": 0.83, "C156": -0.12, "C157": -0.11, "C158": -0.14, "C159": -0.09, "C160": -0.09}, "gap_eV": {"r²SCAN+rVV10": 1.72, "HSE06-D3(BJ)": 2.91}, "dipole_e_Å": 1.03}, {"state": "the path's end", "is": "a minimum", "energy_eV": 1.68, "lengths_Å": {"H135–C157": 1.1, "Co155–O128": 2.11, "O114–H135": 1.92, "Co155–C156": 2.13, "Co155–C157": 2.57, "Co155–C158": 2.07, "Co155–C159": 2.0, "Co155–C160": 2.04}, "bonded_neighbours_Å": {"O114": "Al110 1.77, Al100 1.83", "O128": "H151 0.98, Al109 1.89, Al100 2.14, Co155 2.11", "H135": "C157 1.10", "Co155": "C166 1.76, C168 1.80, C159 2.00, C160 2.04, C158 2.07, C156 2.13, O128 2.11", "C156": "H161 1.08, C160 1.41, C157 1.51, Co155 2.13", "C157": "H135 1.10, H162 1.10, C158 1.50, C156 1.51", "C158": "H163 1.08, C159 1.43, C157 1.50, Co155 2.07", "C159": "H164 1.08, C158 1.43, C160 1.43, Co155 2.00", "C160": "H165 1.08, C156 1.41, C159 1.43, Co155 2.04"}, "bader_charges_e": {"O114": -1.62, "O128": -1.4, "H135": 0.17, "Co155": 0.88, "C156": -0.13, "C157": 0.03, "C158": -0.12, "C159": -0.1, "C160": -0.09}, "gap_eV": {"r²SCAN+rVV10": 1.86, "HSE06-D3(BJ)": 3.34}, "dipole_e_Å": 1.1}, {"state": "the surface after the step", "is": "a minimum", "lengths_Å": {"Co155–O128": 1.97}, "stiff_vibrations_per_cm": [3490, 3686], "bonded_neighbours_Å": {"O114": "H141 0.97, Al110 1.83, Al100 2.04", "O128": "H151 0.98, Al109 1.88, Al100 1.98, Co155 1.97", "Co155": "C166 1.69, C168 1.72, O121 1.84, O128 1.97"}, "bader_charges_e": {"O114": -1.43, "O128": -1.42, "Co155": 0.9}, "gap_eV": {"r²SCAN+rVV10": 2.77, "HSE06-D3(BJ)": 4.32}, "band_edges_from_the_vacuum_eV": {"r²SCAN+rVV10": {"highest_filled": -5.14, "lowest_empty": -2.37}, "HSE06-D3(BJ)": {"highest_filled": -6.2, "lowest_empty": -1.88}}, "dipole_e_Å": 0.18, "other_bonds_since_the_reactants": "O114–H141 and O121–Co155 formed, and O121–H141 parted"}, {"state": "the leaving gas", "is": "a molecule of C₅H₆", "lengths_Å": {"H135–C157": 1.1}, "bonded_neighbours_Å": {"H135": "C157 1.10", "C156": "H161 1.08, C160 1.35, C157 1.50", "C157": "H135 1.10, H162 1.10, C156 1.50, C158 1.50", "C158": "H163 1.08, C159 1.35, C157 1.50", "C159": "H164 1.08, C158 1.35, C160 1.46", "C160": "H165 1.08, C156 1.35, C159 1.46"}, "bader_charges_e": {"H135": 0.03, "C156": -0.05, "C157": 0.02, "C158": -0.05, "C159": -0.04, "C160": -0.04}, "homo_lumo_gap_eV": {"r²SCAN+rVV10": 4.15, "HSE06-D3(BJ)": 5.0}}]}, "structures": {"about": "Positions in Å of the reacting groups and the atoms that hold them, with the vacuum along +z. The slab is periodic in its plane, so two bonded atoms may be printed a cell apart. The minima and saddles are r²SCAN+rVV10's.", "the path's start": "Al100 1.80 5.19 11.39; Al109 3.57 3.13 11.72; Al110 2.68 7.81 11.72; O114 1.56 6.67 12.62; O128 3.18 4.66 12.61; H135 2.00 6.39 13.43; H151 3.93 5.28 12.61; Co155 4.01 1.96 16.03; C156 4.08 4.02 15.59; C157 2.75 3.57 15.56; C158 2.45 3.01 16.86; C159 3.58 3.15 17.70; C160 4.61 3.74 16.90; H161 4.60 4.49 14.77; H162 2.11 3.58 14.69; H163 1.51 2.56 17.14; H164 3.66 2.84 18.72; H165 5.61 3.94 17.23; C166 3.15 0.52 15.70; O167 2.55 -0.44 15.50; C168 5.53 1.21 15.76; O169 6.53 0.67 15.60", "the saddle": "Al100 1.77 5.23 11.44; Al109 3.59 3.12 11.74; Al110 2.63 7.78 11.73; O114 1.48 6.70 12.57; O128 3.18 4.63 12.74; H135 2.13 6.60 13.84; H151 3.94 5.25 12.72; Co155 2.98 4.29 15.07; C156 3.80 6.24 15.45; C157 2.45 6.69 15.02; C158 1.61 5.74 15.79; C159 2.36 5.11 16.82; C160 3.72 5.43 16.61; H161 4.73 6.58 15.03; H162 2.24 7.77 15.13; H163 0.54 5.67 15.69; H164 1.97 4.47 17.60; H165 4.56 5.07 17.19; C166 1.86 2.96 15.11; O167 1.10 2.13 15.33; C168 4.40 3.23 15.15; O169 5.27 2.57 15.51", "the path's end": "Al100 1.73 5.26 11.44; Al109 3.59 3.11 11.73; Al110 2.60 7.76 11.75; O114 1.44 6.69 12.55; O128 3.23 4.61 12.83; H135 2.46 6.90 14.15; H151 3.96 5.26 12.75; Co155 3.16 4.22 14.90; C156 4.10 6.07 15.40; C157 2.76 6.74 15.20; C158 1.91 5.63 15.76; C159 2.66 4.88 16.72; C160 4.03 5.18 16.48; H161 5.03 6.38 14.93; H162 2.67 7.69 15.74; H163 0.83 5.61 15.69; H164 2.28 4.21 17.47; H165 4.87 4.72 16.99; C166 1.89 3.01 14.95; O167 1.02 2.31 15.21; C168 4.50 3.01 15.00; O169 5.28 2.27 15.40"}, "notes_on_the_results": {"doubts": ["What leaves is still bonded at the path's end (Co155–C156), yet its leaving costs little or nothing. The surface's rearrangement afterwards probably hides that cost, so the desorption energy and the largest rise may be far too low.", "By the surface after the step, O121–H141 parted too. The equation doesn't show that, and the energies include it."]}, "run_times": ["search for the step's paths with the learned potential PET-MAD and D3(BJ) (169 atoms): 8,736 s on 16 vCPUs (AMD EPYC).", "first guesses at the step's saddles with the learned potential PET-MAD and D3(BJ) (169 atoms): 1,069 s on 16 vCPUs (AMD EPYC).", "searches for saddles and their ends with a learned potential, and not DFT, 3 runs (169 atoms): 42 to 208 s each on one shared H100.", "turning groups about their bonds, with no energies: 4 s on 4 vCPUs (AMD EPYC).", "relaxations with a learned potential, and not DFT, 2 runs (158 to 169 atoms): 41 to 48 s each on one shared H100.", "checks of the proposed structures with the learned potential PET-MAD and D3(BJ), 2 runs (169 atoms): 63 to 403 s each on 8 vCPUs (AMD EPYC, Intel Xeon).", "r²SCAN+rVV10 relaxation in our DFT code, with the learned potential PET-MAD choosing the steps, 13 runs (154 to 169 atoms): 34 to 807 s each on 16 vCPUs (AMD EPYC, Intel Xeon).", "r²SCAN+rVV10 single point in our DFT code, with a search for lower electronic states, 13 runs (154 to 169 atoms): 48 to 574 s each on 16 vCPUs (AMD EPYC, Intel Xeon).", "r²SCAN+rVV10 relaxation of a molecule in our DFT code, with the learned potential PET-MAD choosing the steps, 4 runs (11 to 15 atoms): 43 to 126 s each on 8 vCPUs (AMD EPYC, Intel Xeon).", "r²SCAN+rVV10 single point of a molecule in our DFT code, with a search for lower electronic states, 3 runs (11 to 15 atoms): 47 to 62 s each on 8 vCPUs (AMD EPYC, AMD EPYC 9755).", "r²SCAN+rVV10 search for saddles and their ends in our DFT code, with the learned potential PET-MAD choosing the steps (169 atoms): 7,496 s on 16 vCPUs (Intel Xeon).", "search for the lowest product with the learned potential PET-MAD and D3(BJ) (169 atoms): 629 s on 16 vCPUs (AMD EPYC).", "relaxations with the learned potential PET-MAD and D3(BJ) (158 atoms): 199 s on 16 vCPUs (Intel Xeon).", "rev-vdW-DF2 single point of a molecule in our DFT code, with a search for lower electronic states, 2 runs (11 to 15 atoms): 26 to 28 s each on 8 vCPUs (AMD EPYC).", "RPBE single point of a molecule in our DFT code, with a search for lower electronic states, 2 runs (11 to 15 atoms): 16 to 24 s each on 8 vCPUs (AMD EPYC).", "HSE06-D3(BJ) single point of a molecule in our DFT code, with a search for lower electronic states (15 atoms): 13 s on one H100.", "ωB97M-V single point of a molecule in our DFT code, with a search for lower electronic states (15 atoms): 35 s on one H100.", "HSE06-D3(BJ) single point of a molecule in our DFT code, with a search for lower electronic states (11 atoms): 44 s on 8 vCPUs (AMD EPYC 9845).", "ωB97M-V single point of a molecule in our DFT code, with a search for lower electronic states (11 atoms): 121 s on 8 vCPUs (AMD EPYC 9755).", "rev-vdW-DF2 single point in our DFT code, with a search for lower electronic states (154 atoms): 30 s on 16 vCPUs (AMD EPYC).", "RPBE single point in our DFT code, with a search for lower electronic states (154 atoms): 27 s on 16 vCPUs (AMD EPYC).", "HSE06-D3(BJ) single point in our DFT code, with a search for lower electronic states (154 atoms): 18 s on one H100.", "ωB97M-V single point in our DFT code, with a search for lower electronic states (154 atoms): 21 s on one H200.", "rev-vdW-DF2 single points on 4 structures in our DFT code, with a search for lower electronic states (169 atoms): 401 s on 16 vCPUs (Intel Xeon).", "RPBE single points on 4 structures in our DFT code, with a search for lower electronic states (169 atoms): 143 s on 16 vCPUs (AMD EPYC).", "HSE06-D3(BJ) single points on 4 structures in our DFT code, with a search for lower electronic states (169 atoms): 79 s on one H100.", "ωB97M-V single points on 4 structures in our DFT code, with a search for lower electronic states (169 atoms): 218 s on one H100.", "r²SCAN+rVV10 force constants by finite differences in our DFT code, 5 runs (154 to 169 atoms): 390 to 1,340 s each on 16 vCPUs (AMD EPYC, Intel Xeon).", "r²SCAN+rVV10 force constants by finite differences in our DFT code, 2 runs (11 to 15 atoms): 256 to 421 s each on 8 vCPUs (AMD EPYC)."]}